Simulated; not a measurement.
{"formula": "NiCuSn", "space_group": "P4_2/mmc", "property": "electric field gradients and quadrupole couplings", "method": {"name": "r²SCAN", "program": "our DFT code", "known_error": "In our tests on 74 crystals, 83 quadrupole couplings of various elements lay typically 10% from the measured ones, and within 25% four times in five, though small ones can be far off."}, "notes": ["The gradients are for atoms at rest. Vzz is the tensor's principal value of largest size. A coupling is the size of eQVzz/h, for the isotope's tabulated quadrupole moment Q (Stone, IAEA, INDC(NDS)-0833, 2021).", "Spin–orbit coupling is left out, which can move the gradients at and beside Sn. In our tests it moved some heavy elements' by next to nothing, and Bi's in Bi₂Se₃ by over half.", "The gradient at Ni is less sure than the known error says. In our repeats of gradients over 0.3 × 10²¹ V/m² that passed our other checks, our DFT code's and VASP's sizes differed by over a quarter at 17 of 48 sites of Ni and 12 of 44 of Ir, against 4% of all others."], "caution": "Some of these results are doubtful; see the notes after them.", "values": {"sites": {"Ni": {"Vzz_1e21_V_per_m2": -1.71, "asymmetry": 0.0, "isotope": "61Ni", "quadrupole_coupling_size_MHz": 6.68, "highest_NQR_line_MHz": 3.34}, "Cu": {"Vzz_1e21_V_per_m2": 5.92, "asymmetry": 0.94, "Vzz_axis": "at right angles to c", "isotope": "63Cu", "quadrupole_coupling_size_MHz": 31.5, "highest_NQR_line_MHz": 17.9}, "Sn": {"Vzz_1e21_V_per_m2": 33.9, "asymmetry": 0.31}}}, "structure": {"cell": {"a": 4.246, "c": 5.374}, "sites": [["Ni", "2e", 0, 0, 0.25], ["Cu", "2c", 0, 0.5, 0], ["Sn", "2d", 0, 0.5, 0.5]], "relaxed_in": "r²SCAN", "starting_structure": "a calculated one from the Alexandria database"}, "ground_state": {"method": "r²SCAN", "program": "our DFT code", "energy_above_hull_meV_per_atom": 92, "magnetic_order": "none"}, "notes_on_the_results": {"notes": ["By Löwdin's projections, Cu's d orbitals hold 9.76 electrons, and dxy + dx²−y² − (dxz + dyz)/2 − dz² is −0.04, with z along the axis of Vzz. These counts move charge from anions to cations, so they compare only between sites with like neighbours, and to about 0.03 electron. A positive imbalance makes Vzz more positive, but uneven p orbitals, which aren't counted, often outweigh it.", "At Ni and Sn, a coarser mesh of k-points may change the gradient by up to a quarter, or by 0.04 × 10²¹ V/m² where it is small.", "Where the asymmetry is near 1, Vzz's sign and axis say little."]}, "run_times": {"this_property": ["Our DFT code, r²SCAN single point with electric field gradients (6 atoms, 3,920 k-points): 15 s on 16 vCPUs (Intel Xeon).", "Our DFT code, r²SCAN single point with electric field gradients (6 atoms, 1,936 k-points): 14 s on 4 vCPUs (AMD EPYC).", "Our DFT code, r²SCAN single point (6 atoms, 864 k-points): 18 s on 4 vCPUs (Intel Xeon).", "Together these used 6.1 vCPU-minutes."]}}